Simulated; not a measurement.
{"formula": "TlI", "space_group": "Cmcm", "property": "Bader charges", "method": {"name": "r²SCAN+rVV10, with Bader's analysis of the density", "program": "our DFT code", "known_error": "In our tests on over 100 crystals, our DFT code's and VASP's mean charges of an element differed by 0.01 e in the median, and by about 0.3 e at most, in perchlorates, where our DFT code's match a calculation with all the electrons."}, "notes": ["A Bader charge is not an oxidation state: in a salt it's usually smaller, and in an alloy it also counts how the atoms share the space.", "Our own script averages the atoms' charges, and gives any maximum of the density on a bond between two like atoms of a non-metal or metalloid to those atoms.", "The values leave out spin–orbit coupling.", "The remaining notes are on the crystal's structure and ground state.", "Without spin–orbit coupling, the gap in r²SCAN+rVV10 of a halide of Tl or Pb is typically about 10% too narrow.", "With spin–orbit coupling a gap in r²SCAN+rVV10 is usually too narrow, so it needn't be nearer the real one than the gap without."], "structure": {"cell": {"a": 4.598, "b": 12.843, "c": 5.174}, "sites": [["Tl", "4c", 0, 0.1041, 0.25], ["I", "4c", 0, 0.3625, 0.25]], "relaxed_in": "r²SCAN+rVV10", "starting_structure": "a measured one from the Crystallography Open Database"}, "values": {"mean_charges_e": {"Tl": 0.58, "I": -0.58}, "mean_basin_volumes_Å3": {"Tl": 30.8, "I": 45.6}}, "ground_state": {"method": "r²SCAN+rVV10", "program": "our DFT code", "energy_above_hull_meV_per_atom": 0, "magnetic_order": "none"}, "run_times": {"this_property": ["Our DFT code, r²SCAN+rVV10 single point with Bader charges (4 atoms, 240 k-points): 12 s on 4 vCPUs (AMD EPYC)."]}}